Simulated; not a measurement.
{"formula": "Sr2CaRuO6", "space_group": "P2_1/c", "property": "Mössbauer parameters", "of": {"nucleus": "99Ru"}, "method": {"name": "r²SCAN", "program": "dft", "known_error": "In our tests its isomer shifts missed 11 measured ones by 0.06 mm/s on average, of a range of 1.9."}, "notes": ["The parameters are for atoms at rest. Velocities are for the γ ray of 89.4 keV. The coupling is eQVzz, for the excited level's tabulated quadrupole moment Q of +231 mb (Stone, IAEA, INDC(NDS)-0833, 2021).", "The hyperfine field rests on the calculated magnetic order, leaves out its orbital and dipolar parts, which can be as large, and isn't given as a value. In our tests on two oxides, with parallel spins, it was 0.9 and 2.9 times the measured one.", "The isomer shift is against Ru metal, from the density at the nucleus by a straight line that is fitted to the measured shifts of 11 sites. Four of those are complex ions, which we calculated in salts of our own choice. We haven't compared this nucleus's calculated couplings with measured ones.", "The gradients are those of the magnetic state, whose order, uneven filling of the orbitals or slight distortion can give a site a gradient or an asymmetry that the structure's symmetry forbids.", "The gradient at Ru depends on how its open d shell is filled, which spin–orbit coupling, left out here, can change. In our tests on four salts of Fe with nearly degenerate d orbitals, the splittings were mostly 1.6 to 3 times too large.", "The remaining notes are on the crystal's structure and ground state.", "Without a U, r²SCAN can turn an insulating oxide or halide with moments into a metal.", "r²SCAN can give a metal moments that are too large, or that the real one lacks, and can choose the wrong order."], "caution": "The crystal's structure or ground state is in some doubt; see the notes after the results.", "values": {"sites": {"Ru": {"isomer_shift_mm_per_s": 0.34, "quadrupole_coupling_mm_per_s": -0.46, "Vzz_1e21_V_per_m2": -5.96, "asymmetry": 0.07, "Vzz_axis": "at 55° to its shortest bond (to O)", "contact_hyperfine_field_T": null}}}, "structure": {"cell": {"a": 5.737, "b": 5.834, "c": 9.93, "beta": 124.93}, "sites": [["Sr", "4e", 0.2594, 0.0438, 0.7492], ["Ca", "2a", 0, 0, 0], ["Ru", "2d", 0.5, 0, 0.5], ["O", "4e", 0.1952, 0.0215, 0.2724], ["O", "4e", 0.2721, 0.6906, 0.0402], ["O", "4e", 0.3584, 0.2329, 0.0436]], "relaxed_in": "r²SCAN", "starting_structure": "a calculated one from the Alexandria database"}, "ground_state": {"method": "r²SCAN", "program": "dft", "energy_above_hull_meV_per_atom": 0, "magnetic_order": "ferromagnetic", "kind_of_order_is_decided_in_this_method": false}, "notes_on_the_results": {"notes": ["At Ru the calculation gives a contact hyperfine field of −36.3 T, counted as positive along the crystal's net spin moment.", "By Löwdin's projections, Ru's d orbitals hold 5.88 electrons, and dxy + dx²−y² − (dxz + dyz)/2 − dz² is −0.11, with z along the axis of Vzz. These counts move charge from anions to cations, so they compare only between sites with like neighbours, and to about 0.03 electron. A positive imbalance makes Vzz more positive, but uneven p orbitals, which aren't counted, often outweigh it.", "The remaining notes are on the crystal's structure and ground state.", "The magnetic order is undecided, since the lowest states are too close to rank with confidence.", "The ground state leaves out spin–orbit coupling, which is strong on Ru, and can change or remove the moments, and with them the order and any gap."]}, "run_times": {"this_property": ["r²SCAN single point with electric field gradients, 2 runs (20 atoms, spin-polarised): 66 s (350 k-points) and 2.1 min (672 k-points) on 16 vCPUs (AMD EPYC).", "r²SCAN single point (20 atoms, 336 k-points, spin-polarised): 87 s on 16 vCPUs (AMD EPYC).", "Together these used 75 vCPU-minutes."]}}